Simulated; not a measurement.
{"formula": "HfMoP", "space_group": "P-62m", "property": "surface energy and work function", "of": {"face": "(1 0 -1 0)", "termination": "Hf, with P at 0.41 Å beneath it as cut"}, "method": {"name": "r²SCAN on a slab", "program": "dft", "known_error": "In our r²SCAN tests, work functions were 0.2 eV too low on average and up to 0.7 (37 faces of 16 crystals), and five elements' mean surface energies within 21% of measurement; compounds' are untested."}, "notes": ["The surface stress is rough: in our test on one face of a metal, it went from 0.8 to 1.9 N/m with the mesh and the thickness.", "The cut breaks 17.0 Hf–Hf (3.64 Å), 17.0 Hf–Mo (2.92 Å), 17.0 Hf–P (2.71 Å) and 8.5 Mo–P (2.62 Å) bonds per nm², for the two new faces together.", "The slab is bare and stoichiometric. A learned potential (PET-OMat) chose its cut and starting positions, from which r²SCAN relaxed it. A reconstruction may have been missed, and no other thickness was tried.", "The values leave out spin–orbit coupling."], "values": {"surface_energy_J_per_m2": 2.38, "work_function_eV": 3.89, "tensile_surface_stress_averaged_over_directions_N_per_m": 1.7, "outer_atoms_move_out_from_slab_middle_A": {"Hf": -0.19}}, "structure": {"cell": {"a": 6.903, "c": 3.405}, "sites": [["Hf", "3f", 0.4027, 0, 0], ["Mo", "3g", 0.7471, 0, 0.5], ["P", "1a", 0, 0, 0], ["P", "2d", "1/3", "2/3", 0.5]], "relaxed_in": "r²SCAN", "starting_structure": "a calculated one from the Materials Project", "slab": {"atoms": 27, "thickness_A": 17.9, "surface_cell": {"a": 3.4, "b": 6.9, "gamma": 90.0}}}, "ground_state": {"method": "r²SCAN", "program": "dft", "energy_above_hull_meV_per_atom": 0, "magnetic_order": "none"}, "run_times": {"this_property": ["The learned potential PET-OMat, first guess at the structure, which DFT may not use (9 atoms): 11 s on 4 vCPUs (Intel Xeon).", "The learned potential PET-OMat, screening and relaxations of candidate slabs, 4 runs (at most 112 atoms): from 22 s (1 face) to 3.3 min (9 faces) on 16 vCPUs, summing to 5.5 min.", "r²SCAN relaxation in a fixed cell, 4 runs (cell with vacuum): from 44 s (27 atoms, 36 k-points, 5 steps) to 7.3 min (54 atoms, 22 k-points, 7 steps) on 16 vCPUs (AMD EPYC), summing to 10 min.", "r²SCAN single point, 5 runs: from 35 s (27 atoms, 64 k-points, cell with vacuum) to 3.0 min (54 atoms, 48 k-points, cell with vacuum) on 16 vCPUs (AMD EPYC), summing to 7.1 min.", "r²SCAN single point, 3 runs (9 atoms): from 41 s (1,280 k-points) to 2.4 min (1,520 k-points) on 4 vCPUs (AMD EPYC), summing to 5.3 min.", "Together these used 6.5 vCPU-hours.", "These runs were for 4 cuts of its faces together."]}}